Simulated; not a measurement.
{"formula": "BaCaF4", "space_group": "P4/mmm", "property": "large polarons", "method": {"name": "r²SCAN, by Fröhlich's model and Feynman's solution of it, from the band masses, the Born charges and the vibrations at Γ", "program": "dft", "known_error": "In our tests on six simple semiconductors and halides, the electrons' coupling lay within 20% of the value that follows from measurements in five (listed by Devreese, arXiv:cond-mat/0004497) and was half of it in CuCl (whose measured phonon we took from memory), and holes, edges of d or f bands and compounds of Pb, Bi or Po weren't tested."}, "notes": ["Masses are in electron masses, at the polar phonons' energy from each band edge, and α is the Fröhlich coupling. The model leaves out short-range forces, which can trap a carrier whatever its α.", "Here k is in the reciprocal vectors of the cell that is given.", "The remaining notes are on the crystal's structure and ground state.", "The gap of a halide in r²SCAN is typically 25 to 35% too narrow, by our tests."], "values": {"electron_frohlich_coupling": 4.54, "electron_polaron_binding_meV": 234, "electron_polaron_mass_m_e": 2.1, "hole_frohlich_coupling": null, "hole_polaron_binding_meV": null, "hole_polaron_mass_m_e": null, "mean_longitudinal_polar_phonon_meV": 48}, "structure": {"cell": {"a": 4.072, "c": 5.965}, "sites": [["Ba", "1a", 0, 0, 0], ["Ca", "1d", 0.5, 0.5, 0.5], ["F", "4i", 0, 0.5, 0.2772]], "relaxed_in": "r²SCAN", "starting_structure": "a calculated one from the Alexandria database"}, "ground_state": {"method": "r²SCAN", "program": "dft", "energy_above_hull_meV_per_atom": 63, "magnetic_order": "none"}, "notes_on_the_results": {"notes": ["ε∞ is 2.26 and ε₀ is 8.70, and 1/ε∞ − 1/ε₀, as a mean over directions, is 0.328. The longitudinal polar modes that screen most lie at about 50 meV.", "Electrons, at Γ: the conductivity mass is 0.67, and α uses ⟨√m⟩² = 0.68. Summed over the polar modes, α is 4.54, and with a mean phonon of 48 meV the length √(ħ/2mω) is 10.8 Å. The polaron is bound by 234 meV, and its mass is 2.1.", "Holes, at a point near k = (0.32, 0.32, 0.5): the conductivity mass is 2.5, and α uses ⟨√m⟩² = 2.6. Summed over the polar modes, α is 8.87, and with a mean phonon of 48 meV the length √(ħ/2mω) is 5.5 Å. The polaron is bound by 541 meV, and its mass is 160. The polaron's binding and mass are unsure, since so strongly coupled a carrier may well trap itself and hop, which a large polaron's model doesn't describe. None of these numbers for the holes counts as a value, since in r²SCAN another valley at X, or a flat stretch of the band, lies within 0.05 eV of their edge, and the model leaves that out."]}, "run_times": {"this_property": ["r²SCAN DFPT Γ-point phonons, permittivity and Born charges with their ground state (6 atoms, 96 k-points, further k-points of its own for the field's response): 36 s on 4 vCPUs (Intel Xeon).", "r²SCAN single point with band energies, 6 runs (6 atoms, 96 k-points): from 6 s (bands at 1 k-point) to 14 s (bands at 92 k-points) on 4 vCPUs (Intel Xeon), summing to 51 s.", "Together these used 5.8 vCPU-minutes."]}}